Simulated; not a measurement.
{"formula": "K2CuVCl6", "space_group": "C2", "property": "orbital make-up of the electronic states", "method": {"name": "r²SCAN+U+rVV10 (U = 1 eV on V), with Löwdin's projections of the states", "program": "our DFT code", "known_error": "In our tests on eleven compounds of Cr to Ni, VASP's U, which acts on other orbitals than our DFT code's, gave the d states 1 to 9 points more of the valence edge, in one made the lowest empty state another band's, and moved the d states' centre up by up to 0.4 eV and the anion's p down by up to 0.6 in the five where those were compared, while another choice of orbitals often changes a share by 10 to 60% of itself."}, "notes": ["Our DFT code projects the states on free atoms' orbitals, made orthogonal by Löwdin's method, and our own script averages over energy, so counts and shares are approximate.", "A shell's centre is the mean energy of the middle 80% of its filled states, over all its element's atoms, and its marks are the means around their 10% and 90% points. Its count includes its share of the bonds, so a formally empty shell has one too.", "Energies are from the valence-band top, and states are counted down to −12 eV, or −17 for K 3p, V 3d and Cl 3p. A shell may have gaps between its marks, so its centre is a mean and needn't be a level. Weight in a distant band can pull a mark far out, and the centre too.", "The U lowers the filled states of the shell that it acts on and raises the empty ones, so these figures depend on its size.", "The shares of the highest filled and the lowest empty state are means over any states that are degenerate with them. Those within 0.3 eV can differ, since a flatter band nearby can outweigh that state.", "The rest of the states lies in shells that aren't named, such as most elements' outer s, or in no orbital, as between the atoms. Most metals' empty p shells aren't projected on, so their neighbours' counts and shares take in part of that weight.", "The remaining notes are on the crystal's structure and ground state.", "r²SCAN binds monovalent Cu in halides too weakly against divalent Cu and the metal, by 0.3 to 0.5 eV for each Cu atom in our tests against measurement. So it makes the real CuCl, CuBr and CuI unstable, and halides with less Cu too stable.", "In our tests on five chlorides and bromides, the gap in r²SCAN with a U was up to 1.5 eV too narrow.", "r²SCAN+U+rVV10 can choose the wrong magnetic order, or give one to a crystal that really has none."], "caution": "The crystal's structure or ground state is in some doubt; see the notes after the results.", "values": {"filled_shells": {"K 3p": {"electrons_per_atom": 6.0, "centre_eV": -13.15, "lower_mark_eV": -13.2, "upper_mark_eV": -13.1}, "Cu 3d": {"electrons_per_atom": 9.8, "centre_eV": -0.78, "lower_mark_eV": -3.1, "upper_mark_eV": -0.2}, "V 3d": {"electrons_per_atom": 3.4, "centre_eV": -2.5, "lower_mark_eV": -5.7, "upper_mark_eV": -0.6}, "Cl 3p": {"electrons_per_atom": 5.6, "centre_eV": -3.42, "lower_mark_eV": -5.0, "upper_mark_eV": -1.9}}, "shares_within_0.3_eV_of_the_valence_band_top_percent": {"Cu 3d": 70, "Cl 3p": 20, "V 3d": 7, "the rest": 3}, "shares_within_0.3_eV_of_the_conduction_band_bottom_percent": {"V 3d": 77, "Cl 3p": 14, "Cu 3d": 6, "the rest": 2}, "shares_of_the_highest_filled_state_percent": {"Cu 3d": 72, "Cl 3p": 19, "V 3d": 5, "the rest": 4}, "shares_of_the_lowest_empty_state_percent": {"V 3d": 87, "Cl 3p": 10, "Cu 3d": 1, "the rest": 2}, "other_spins_edge_below_the_valence_band_top_eV": 0.18, "other_spins_edge_above_the_conduction_band_bottom_eV": 1.56, "top_and_bottom_have_opposite_spins": false}, "structure": {"cell": {"a": 11.395, "b": 7.133, "c": 7.314, "beta": 128.49}, "sites": [["K", "4c", 0.2486, 0, 0.7585], ["Cu", "2a", 0, 0.0753, 0], ["V", "2b", 0, 0.4983, 0.5], ["Cl", "4c", 0.0366, 0.7263, 0.3097], ["Cl", "4c", 0.039, 0.2517, 0.3044], ["Cl", "4c", 0.2386, 0.9701, 0.1753]], "relaxed_in": "r²SCAN+U+rVV10 (U = 1 eV on V)", "starting_structure": "a calculated one from the Alexandria database"}, "ground_state": {"method": "r²SCAN+U+rVV10", "program": "our DFT code", "energy_above_hull_meV_per_atom": 21, "magnetic_order": "ferromagnetic", "kind_of_order_is_decided_in_this_method": false}, "notes_on_the_results": {"notes": ["The highest energy at which K 3p holds most of the states is −13.04 eV, and the next band begins 6.65 eV above that.", "The remaining notes are on the crystal's structure and ground state.", "The magnetic order is undecided, since the lowest states are too close to rank with confidence.", "The gap depends on the order: in r²SCAN+U+rVV10 and on the same k-points, another state, with opposed spins and no net moment, has a gap that is 0.08 eV wider.", "The electrons with a U may settle in several states, and this is the lowest that a search found in this cell."]}, "run_times": {"this_property": ["Our DFT code, r²SCAN+U+rVV10 single point with density of states (10 atoms, 6×6×6 k-mesh, 11×11×11 k-mesh for the density of states, spin-polarised): 2.0 min on 16 vCPUs (Intel Xeon)."]}}